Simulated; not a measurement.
{"formula": "Ag4RhF7", "space_group": "C2/m", "property": "refractive index and optical absorption", "method": {"name": "r²SCAN by independent particles, moved to HSE06's gap, without excitons, local fields, phonons or spin–orbit coupling", "program": "dft"}, "notes": ["The onsets share the error of HSE06's gap. In our tests on 13 compounds of Ru, Rh or Os without moments, to which it gave under 2.3 eV, HSE06's gap was always wider than the measured one, by 0.35 eV on average.", "Coordinates of k are in the reciprocal axes of the conventional cell.", "The remaining notes are on the crystal's structure and ground state.", "r²SCAN puts Cu's and Ag's filled d levels too high, so such a compound's gap is typically 1 to 2 eV too narrow, and can close."], "caution": "Some of these results are doubtful; see the notes after them.", "structure": {"cell": {"a": 15.772, "b": 3.999, "c": 5.419, "beta": 100.03}, "sites": [["Ag", "4i", 0.3011, 0, 0.8248], ["Ag", "4i", 0.4058, 0, 0.4241], ["Rh", "2a", 0, 0, 0], ["F", "2b", 0, 0.5, 0], ["F", "4i", 0.0678, 0, 0.3415], ["F", "4i", 0.109, 0, -0.1319], ["F", "4i", 0.2597, 0, 0.2732]], "relaxed_in": "r²SCAN", "starting_structure": "a calculated one from the Alexandria database"}, "values": {"refractive_index_at_long_wavelengths": 1.86, "electronic_permittivity": 3.46, "refractive_index_at_589_nm": 2.0, "refractive_index_at_589_nm_by_polarisation": {"along b": 1.96, "nearly perpendicular to the bc plane": 2.0, "at 7° from c": 2.04}, "birefringence_at_long_wavelengths": 0.086, "birefringence_at_589_nm": 0.078, "abbe_number": null, "onset_of_direct_absorption_at_1_per_μm_eV": 2.1, "onset_above_band_gap_eV": 0.13, "onset_of_direct_absorption_at_10_per_μm_eV": 4.2, "direct_absorption_at_589_nm_per_μm": 1.2, "efficiency_of_an_ideal_solar_cell_0.5_μm_thick_by_direct_absorption_percent": 15.8}, "ground_state": {"method": "r²SCAN", "program": "dft", "energy_above_hull_meV_per_atom": 66, "magnetic_order": "none"}, "notes_on_the_results": {"notes": ["The shift to HSE06's gap, of 1.47 eV, is probably set by d or f levels. It would then be false for the other transitions, and this spectrum far from the real one.", "Every transition is moved up by 1.47 eV, which makes the least direct gap 2.07 eV, as in HSE06. The band gap in HSE06 is 1.97 eV, and without phonons nothing is absorbed between the two.", "The transition across r²SCAN's least direct gap, at the zone-boundary point k = (1, 0, −0.5), is forbidden or nearly so: its Kane energy 2|p|²/m is under 0.01 eV. No transition at that point up to 3.0 eV higher has a mean Kane energy of 1 eV.", "Some polarisation reaches 1 per μm at 2.07 eV, and at 2.17 eV all of them do, a spread of 0.09 eV. The first polarisation lies along b and the last at 20° from a, 90° apart.", "Up to 9 eV, the mean ε₂, smoothed by 0.1 eV, has peaks of 1.7 at 5.6 eV and 3.6 at 8.5 eV.", "Light of 589 nm lies above the direct gap, so the index there is the real part of a complex one, which we haven't tested and which can change fast with the wavelength. The mean index rises by 0.0146 from 656 to 486 nm, for an Abbe number of 68.2, which doesn't count, since the crystal absorbs at or near those wavelengths.", "Sunlight (AM1.5G) offers 15.3 mA/cm² above the band gap of 1.97 eV, of which a film 500 nm thick on a mirror, with no reflection at its front, absorbs 10.4 by direct transitions. With only the radiative loss of a perfect absorber with that gap, a film's efficiency would be 15.8%. That is as uncertain as the absorption near the edge.", "The shift exceeds the gap that it corrects, so the strength of the absorption near the edge is uncertain.", "The remaining notes are on the crystal's structure and ground state.", "The crystal's relaxation moved far from the starting structure."], "on_the_method": {"known_error": "In our test on pyrite, in which so large a shift was set by d levels, this method put the edge of absorption over 1 eV too high."}}, "run_times": {"this_property": ["HSE06 single point with band energies (12 atoms, 100 k-points, bands at 6 k-points): 42 s on 16 vCPUs (AMD EPYC).", "r²SCAN single point with independent-particle optics (12 atoms, 216 k-points, 108-point k-mesh for the optics, 113 bands, k·p interpolation between the k-points): 69 s on 4 vCPUs (Intel Xeon).", "r²SCAN single point with independent-particle optics (12 atoms, 216 k-points, 1 k-point for the optics, 21 empty bands): 39 s on 4 vCPUs (Intel Xeon).", "Together these used 18 vCPU-minutes."]}}